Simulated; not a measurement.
{"formula": "Hf3VP4", "space_group": "P3m1", "property": "Bader charges", "method": {"name": "r²SCAN, with Bader's analysis of the density", "program": "our DFT code", "known_error": "In our tests on over 100 crystals, our DFT code's and VASP's mean charges of an element differed by 0.01 e in the median, and by about 0.3 e at most, in perchlorates, where our DFT code's match a calculation with all the electrons."}, "notes": ["Sites are numbered by element in the order of the structure's list, and are given only where an element's atoms differ by 0.05 e or more.", "A Bader charge is not an oxidation state: in a salt it's usually smaller, and in an alloy it also counts how the atoms share the space.", "Our own script averages the atoms' charges, and gives any maximum of the density on a bond between two like atoms of a non-metal or metalloid to those atoms.", "Electrons between the atoms, as in an electride, count as an atom's unless the density has a maximum there.", "The values leave out spin–orbit coupling.", "The remaining notes are on the crystal's structure and ground state.", "r²SCAN can give a metal moments that are too large, or that the real one lacks, and can choose the wrong order."], "caution": "The crystal's structure or ground state is in some doubt; see the notes after the results.", "structure": {"cell": {"a": 3.647, "c": 11.959}, "sites": [["Hf", "1a", 0, 0, 0], ["Hf", "1a", 0, 0, 0.2762], ["Hf", "1b", "1/3", "2/3", 0.5212], ["V", "1b", "1/3", "2/3", 0.7799], ["P", "1a", 0, 0, 0.6566], ["P", "1b", "1/3", "2/3", 0.1382], ["P", "1c", "2/3", "1/3", 0.3979], ["P", "1c", "2/3", "1/3", 0.8782]], "relaxed_in": "r²SCAN", "starting_structure": "a calculated one from the Open Quantum Materials Database"}, "values": {"mean_charges_e": {"Hf": 1.78, "V": 1.22, "P": -1.64}, "charges_of_unlike_sites_e": {"P1": -1.43, "P2": -1.63, "P3": -1.87, "P4": -1.63}, "mean_basin_volumes_Å3": {"Hf": 13.1, "V": 10.2, "P": 22.0}}, "ground_state": {"method": "r²SCAN", "program": "our DFT code", "energy_above_hull_meV_per_atom": 35, "magnetic_order": "antiferromagnetic"}, "notes_on_the_results": {"notes": ["The remaining notes are on the crystal's structure and ground state.", "In its magnetic order, a distortion strains the crystal by up to 0.7% and shifts atoms by up to 0.03 Å, which is averaged out in the structure that is given."]}, "run_times": {"this_property": ["Our DFT code, r²SCAN single point with Bader charges (16 atoms, 405 k-points, spin-polarised): 2.3 min on 16 vCPUs (AMD EPYC)."]}}